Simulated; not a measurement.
{"formula": "CaFe4Si6", "space_group": "I-42m", "property": "altermagnetism and spin splitting", "method": {"name": "r²SCAN", "program": "dft", "known_error": "Its classing of a given order agreed with a second analysis for all 137 antiferromagnets in our tests, so it is as sure as the calculated order and structure."}, "notes": ["In the calculated order, spins are opposed in half of the Fe–Fe pairs at 2.44 Å and in all at 2.71 Å. The real crystal's pattern can be another.", "The remaining notes are on the crystal's structure and ground state.", "r²SCAN puts the magnetic metals Cr, Fe and Co too low in energy beside many of their compounds, so one that has been made can seem unstable, most of all where that element is among its competing phases.", "r²SCAN can choose the wrong magnetic order, or give one to a crystal that really has none."], "caution": "The crystal's structure or ground state is in some doubt; see the notes after the results.", "values": {"is_altermagnet": false, "largest_spin_moment_within_a_sphere_μB": 0.96, "best_other_order_less_best_altermagnet_meV_per_magnetic_atom": -31}, "structure": {"cell": {"a": 6.032, "c": 8.43}, "sites": [["Ca", "2a", 0, 0, 0], ["Fe", "8i", 0.1591, 0.1591, 0.411], ["Si", "4c", 0, 0.5, 0], ["Si", "8i", 0.1849, 0.1849, 0.7035]], "relaxed_in": "r²SCAN", "starting_structure": "a calculated one from the Alexandria database"}, "ground_state": {"method": "r²SCAN", "program": "dft", "energy_above_hull_meV_per_atom": 164, "magnetic_order": "antiferromagnetic"}, "notes_on_the_results": {"notes": ["It isn't an altermagnet, since a translation takes one spin's atoms to the other's, which makes the two spins' bands the same at every k-point. Of the orders that were searched, the best altermagnet lies 31 meV per Fe higher. That compares the best order of each sort on the structure and k-points of the search's rougher runs, and so leaves out what each gains by relaxing.", "The remaining notes are on the crystal's structure and ground state.", "In its magnetic order, a distortion strains the crystal by up to 0.4% and shifts atoms by up to 0.06 Å, which is averaged out in the structure that is given.", "Calculated moments can open a gap as narrow as this crystal's in one that is really a metal, as r²SCAN's do in TaSe₂, though a real gap may also be wider."]}}